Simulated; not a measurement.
{"formula": "Ba3LaO4", "space_group": "C2/m", "property": "orbital make-up of the electronic states", "method": {"name": "r²SCAN, with Löwdin's projections of the states", "program": "our DFT code", "known_error": "In our tests on 61 crystals, our DFT code and VASP agreed within 0.05 eV on a centre and 1 point on a share nine times in ten, but another choice of orbitals often changes a share by 10 to 60% of itself, and typically moves a centre by 0.1 eV, or by 0.3 for an early metal's d and 0.7 for a metal's p."}, "notes": ["Our DFT code projects the states on free atoms' orbitals, made orthogonal by Löwdin's method, and our own script averages over energy, so counts and shares are approximate.", "A shell's centre is the mean energy of the middle 80% of its filled states, over all its element's atoms, and its marks are the means around their 10% and 90% points. Its count includes its share of the bonds, so a formally empty shell has one too.", "What a shell has below the lowest energy that is counted, as in the 2s bands of N, O and F, is left out, so its count can be short.", "Energies are from the Fermi level, and states are counted down to −12 eV, or −17 for Ba 5p. A shell may have gaps between its marks, so its centre is a mean and needn't be a level. Weight in a distant band can pull a mark far out, and the centre too.", "Densities of states are of both spins, and are converged to about 5%, except beside narrow peaks and in dips. Those at the Fermi level are averaged over about 0.1 eV, so beside a steep edge they take in its tail.", "The rest of the states lies in shells that aren't named, such as most elements' outer s, or in no orbital, as between the atoms. Most metals' empty p shells aren't projected on, so their neighbours' counts and shares take in part of that weight.", "The empty d shell of Ba is projected on for the shares, and not for the counts.", "The d shells of Ba and La are wide enough to take in part of the neighbours' states, so their weight in the filled states and at the Fermi level can be too high.", "The f shell of La is empty in the free atom, so its count is mixed in from other states, and its weight in the filled states and at the Fermi level depends much on the projection.", "These states are calculated without spin–orbit coupling, which would split Ba 5p."], "values": {"filled_shells": {"Ba 5p": {"electrons_per_atom": 5.8, "centre_eV": -14.1, "lower_mark_eV": -14.7, "upper_mark_eV": -13.4}, "La 5d": {"electrons_per_atom": 1.4, "centre_eV": -4.18, "lower_mark_eV": -5.2, "upper_mark_eV": -0.4}, "La 4f": {"electrons_per_atom": 0.2, "centre_eV": -4.08, "lower_mark_eV": -4.8, "upper_mark_eV": -2.4}, "O 2p": {"electrons_per_atom": 5.1, "centre_eV": -4.33, "lower_mark_eV": -5.1, "upper_mark_eV": -3.7}}, "states_at_the_fermi_level_per_eV_per_atom": 0.23, "mean_states_per_eV_per_atom_in_ranges_from_the_fermi_level": {"−1.5 to 0 eV": 0.083, "−0.3 to 0 eV": 0.2, "0 to 0.3 eV": 0.27, "0 to 1.5 eV": 0.43}, "shares_at_the_fermi_level_percent": {"Ba 5d": 74, "La 5d": 15, "O 2p": 4, "La 4f": 3, "the rest": 3}, "states_at_the_fermi_level_per_eV_per_atom_of_its_element": {"Ba 5d": 0.45, "La 5d": 0.28, "La 4f": 0.048, "O 2p": 0.019}}, "structure": {"cell": {"a": 12.769, "b": 3.802, "c": 6.685, "beta": 100.61}, "sites": [["Ba", "2a", 0, 0, 0], ["Ba", "4i", 0.2509, 0, 0.7499], ["La", "2d", 0, 0.5, 0.5], ["O", "4i", 0.1083, 0, 0.395], ["O", "4i", 0.3815, 0, 0.1571]], "relaxed_in": "r²SCAN", "starting_structure": "a calculated one, made by putting other elements into a structure from the Materials Project or the Crystallography Open Database and relaxing it with the learned potential PET-OMat"}, "ground_state": {"method": "r²SCAN", "program": "our DFT code", "energy_above_hull_meV_per_atom": 25, "magnetic_order": "none"}, "notes_on_the_results": {"notes": ["Within 1.5 eV of the Fermi level the density of states, per eV and atom and averaged over about 0.1 eV, is highest (0.65) at +1.20 eV. Unaveraged, it is under 0.002, as in a gap or a very light band, from about −3.33 to −0.93 eV."]}, "run_times": {"this_property": ["Our DFT code, r²SCAN single point with density of states, 2 runs (8 atoms, 600 k-points, 3,240-point k-mesh for the density of states): 35 to 41 s each on 16 vCPUs (AMD EPYC).", "Of these, the runs added for the analysis of the shells (methods run: r²SCAN) used 11 vCPU-minutes.", "Of these, the runs added for the analysis of the Fermi level (methods run: r²SCAN) used 9.3 vCPU-minutes.", "A calculation may also rest on runs that weren't added for it."]}}